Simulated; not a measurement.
{"material": "amorphous Ti₂Y₂O₇ on Si", "family": "amorphous insulators on silicon, germanium and other cubic channels", "design": {"channel": "Si", "host": "Ti", "guest": "Y", "share": 0.5, "nitrogen": 0}, "what": "one cell of amorphous Ti₂Y₂O₇", "formula": "Ti18Y18O63", "method": "Quenched from the melt with the learned potential PET-MAD, which also gave the vibrations, and relaxed with its cell in r²SCAN (our DFT code). The gap with vibrations is from one snapshot, so its difference from the gap at rest is noisy. A gap is at Γ. It passes over one filled level for every 20 anions, and up to as many empty ones that are spread over fewer than ten atoms. The optical permittivity is from r²SCAN in VASP.", "check_against_measurements": {"summary": "This method failed its check, against internal photoemission from one group on 12 channels and photoemission from seven groups on silicon. Between channels, a change in the insulator's conduction edge over the channel's valence edge was 0.68 eV off (root mean square), where 0.5 was allowed and predicting no change gives 0.70. A change of insulator was 0.69 eV off for electrons, against 0.64, and 0.87 for holes, against 0.92. Without silica, both were about twice as far off as predicting no change. Against internal photoemission, the conduction edges of insulators other than silica lay 0.5 eV too low on silicon, on average, and 0.5 eV too high on germanium. Barriers for holes were 0.7 eV too high on average, and Al₂O₃'s and HfO₂'s on silicon 0.9 to 2.3 eV too high. Nine of the alloy channels weren't compared, SiGe among them. The channel's gap, which the barrier for electrons subtracts, is unchecked, as are the density, the permittivity and the bonds.", "properties": {}}, "caveats": ["By our own rule, a cell is partly crystallised if its cations' strongest Bragg peak is over half a perfect crystal's. Glassy ones have 0.15 to 0.4 of it, and some lie between.", "The hybrid's gaps of these glasses can miss those of real films by about 2 eV either way. Silica's is 9.9 eV against a measured 8.9 (Afanas'ev and Stesmans, 2000)."], "quench_ps": 14.7, "partly_crystallised": false, "density_g_cm3": 4.313, "optical_permittivity_zz": 4.212, "gap_ev": {"r2scan": 3.698, "hse06": 4.913, "dielectric_dependent_pbe0": 5.559, "dielectric_dependent_pbe0_with_vibrations": 5.307}, "cations": {"Ti": {"anions_around": 5.222, "median_bond_angstrom": 1.916}, "Y": {"anions_around": 6.833, "median_bond_angstrom": 2.319}}, "largest_force_left_ev_angstrom": 0.043, "structure_from_learned_potential": {"lattice_angstrom": [[11.016, 0.0, 0.0], [0.0, 11.016, 0.0], [0.0, 0.0, 11.016]], "sites_fractional": [["O", 0.7142, 0.8898, 0.4954], ["Ti", 0.6906, 0.4013, 0.8381], ["Ti", 0.428, 0.8811, 0.0364], ["Ti", 0.9534, 0.4543, 0.1237], ["O", 0.4196, 0.2758, 0.9244], ["O", 0.0111, 0.202, 0.6733], ["O", 0.6062, 0.4968, 0.9529], ["Ti", 0.2026, 0.5372, 0.1715], ["Ti", 0.6506, 0.9104, 0.6603], ["Y", 0.4662, 0.4082, 0.3101], ["O", 0.21, 0.5803, 0.8379], ["O", 0.2069, 0.9208, 0.5979], ["Ti", 0.0722, 0.3155, 0.5511], ["Y", 0.6087, 0.796, 0.3124], ["O", 0.6943, 0.1646, 0.0641], ["O", 0.5971, 0.4269, 0.4687], ["O", 0.2009, 0.6581, 0.5962], ["O", 0.2989, 0.5257, 0.316], ["Y", 0.421, 0.5615, 0.8787], ["O", 0.3112, 0.4793, 0.0671], ["Y", 0.1804, 0.7378, 0.9581], ["Ti", 0.6962, 0.5666, 0.0894], ["O", 0.5308, 0.6996, 0.4643], ["O", 0.805, 0.8727, 0.0866], ["O", 0.3473, 0.4393, 0.7144], ["Y", 0.9696, 0.5205, 0.8536], ["O", 0.1837, 0.4422, 0.5124], ["Y", 0.0794, 0.0136, 0.0623], ["O", 0.2454, 0.2157, 0.725], ["Ti", 0.8361, 0.756, 0.4939], ["O", 0.2557, 0.7598, 0.3947], ["O", 0.2644, 0.9165, 0.0778], ["Y", 0.6244, 0.5799, 0.6092], ["O", 0.9514, 0.3424, 0.4499], ["O", 0.6332, 0.4531, 0.2143], ["O", 0.3977, 0.7381, 0.9642], ["O", 0.2922, 0.0025, 0.3475], ["Ti", 0.2684, 0.8463, 0.245], ["O", 0.8502, 0.5538, 0.2054], ["O", 0.6229, 0.6918, 0.1428], ["O", 0.0145, 0.8354, 0.0057], ["O", 0.4815, 0.1556, 0.716], ["Y", 0.3114, 0.0162, 0.7437], ["O", 0.6819, 0.9931, 0.2924], ["O", 0.1941, 0.8657, 0.8117], ["O", 0.8647, 0.3954, 0.9838], ["Ti", 0.8426, 0.2257, 0.0351], ["O", 0.4173, 0.9869, 0.9054], ["O", 0.7053, 0.9713, 0.8148], ["Ti", 0.3933, 0.2872, 0.7656], ["O", 0.7887, 0.4911, 0.7509], ["O", 0.7343, 0.2379, 0.851], ["Y", 0.5783, 0.2457, 0.5534], ["O", 0.0005, 0.7058, 0.7873], ["O", 0.2164, 0.7037, 0.1578], ["O", 0.9563, 0.9376, 0.7498], ["O", 0.0665, 0.6045, 0.3203], ["O", 0.1504, 0.1926, 0.441], ["O", 0.1081, 0.3522, 0.9257], ["Ti", 0.1856, 0.5984, 0.4231], ["O", 0.4334, 0.8422, 0.2158], ["O", 0.1601, 0.1506, 0.1952], ["O", 0.8269, 0.7758, 0.3329], ["O", 0.7941, 0.5958, 0.4922], ["O", 0.1888, 0.1226, 0.9272], ["Y", 0.9562, 0.7436, 0.1805], ["Y", 0.7722, 0.4293, 0.3622], ["Y", 0.254, 0.2767, 0.0605], ["Y", 0.3782, 0.766, 0.5721], ["O", 0.7082, 0.0836, 0.6001], ["Ti", 0.0994, 0.2251, 0.8307], ["Y", 0.8522, 0.1079, 0.7436], ["O", 0.4676, 0.65, 0.7097], ["Ti", 0.7304, 0.0046, 0.1351], ["O", 0.415, 0.235, 0.4423], ["Ti", 0.203, 0.5154, 0.6843], ["O", 0.5827, 0.9638, 0.0611], ["Ti", 0.295, 0.1662, 0.3414], ["O", 0.9528, 0.1525, 0.9183], ["O", 0.0523, 0.5764, 0.0527], ["Ti", 0.0721, 0.8323, 0.7001], ["O", 0.5704, 0.3827, 0.723], ["O", 0.3722, 0.2576, 0.218], ["O", 0.9, 0.0962, 0.141], ["O", 0.7284, 0.7622, 0.6821], ["O", 0.0873, 0.894, 0.2487], ["O", 0.8684, 0.3175, 0.1921], ["Y", 0.5711, 0.1068, 0.9111], ["O", 0.0602, 0.4258, 0.6986], ["O", 0.1004, 0.3897, 0.1881], ["O", 0.9234, 0.0593, 0.4188], ["Y", 0.8426, 0.8091, 0.8855], ["Y", 0.9988, 0.2098, 0.294], ["Ti", 0.7615, 0.0586, 0.4318], ["O", 0.7194, 0.2165, 0.4062], ["O", 0.9905, 0.8087, 0.5353], ["O", 0.8181, 0.636, 0.9798], ["O", 0.487, 0.9154, 0.6508], ["Y", 0.1015, 0.9564, 0.4384]]}, "structure_after_r2scan": {"lattice_angstrom": [[10.802, -0.064, -0.083], [-0.064, 11.265, -0.027], [-0.083, -0.027, 10.98]], "sites_fractional": [["O", 0.7158, 0.8921, 0.4944], ["Ti", 0.6907, 0.4002, 0.8402], ["Ti", 0.427, 0.8843, 0.0336], ["Ti", 0.9548, 0.4536, 0.1223], ["O", 0.4228, 0.2652, 0.9284], ["O", 0.0077, 0.2102, 0.6751], ["O", 0.6049, 0.4943, 0.9527], ["Ti", 0.2081, 0.538, 0.1665], ["Ti", 0.6516, 0.91, 0.6573], ["Y", 0.4666, 0.4027, 0.3134], ["O", 0.2031, 0.5857, 0.8366], ["O", 0.2053, 0.9182, 0.5956], ["Ti", 0.0769, 0.3182, 0.5519], ["Y", 0.608, 0.7965, 0.3121], ["O", 0.6913, 0.1652, 0.0648], ["O", 0.6008, 0.4246, 0.4724], ["O", 0.2011, 0.6555, 0.592], ["O", 0.3049, 0.5254, 0.3137], ["Y", 0.4184, 0.5651, 0.8841], ["O", 0.3173, 0.477, 0.0646], ["Y", 0.1785, 0.7426, 0.9564], ["Ti", 0.6942, 0.5638, 0.0931], ["O", 0.5349, 0.7007, 0.4676], ["O", 0.8041, 0.8757, 0.0906], ["O", 0.3433, 0.4368, 0.7324], ["Y", 0.9727, 0.5255, 0.8515], ["O", 0.1928, 0.4414, 0.5127], ["Y", 0.0769, 0.0126, 0.0643], ["O", 0.2456, 0.2138, 0.7252], ["Ti", 0.8309, 0.7549, 0.4964], ["O", 0.26, 0.7567, 0.3928], ["O", 0.2606, 0.914, 0.0764], ["Y", 0.6247, 0.578, 0.6111], ["O", 0.9548, 0.3454, 0.4479], ["O", 0.6325, 0.4503, 0.2158], ["O", 0.3984, 0.742, 0.9629], ["O", 0.2888, 0.0012, 0.3484], ["Ti", 0.268, 0.8431, 0.2438], ["O", 0.8505, 0.5504, 0.2055], ["O", 0.6184, 0.6845, 0.1482], ["O", 0.0112, 0.8362, 0.005], ["O", 0.483, 0.1556, 0.7166], ["Y", 0.311, 0.0185, 0.738], ["O", 0.6795, 0.9931, 0.2921], ["O", 0.1961, 0.8669, 0.8097], ["O", 0.8639, 0.3985, 0.9805], ["Ti", 0.8398, 0.2286, 0.0325], ["O", 0.4133, 0.9863, 0.9026], ["O", 0.7062, 0.9708, 0.8127], ["Ti", 0.397, 0.2864, 0.7703], ["O", 0.7852, 0.4942, 0.7532], ["O", 0.7347, 0.2386, 0.8519], ["Y", 0.5814, 0.2447, 0.5556], ["O", 0.9958, 0.7112, 0.7886], ["O", 0.2244, 0.701, 0.1546], ["O", 0.957, 0.9412, 0.7493], ["O", 0.0692, 0.6031, 0.3167], ["O", 0.1524, 0.197, 0.4422], ["O", 0.1129, 0.3517, 0.9206], ["Ti", 0.1908, 0.5965, 0.4204], ["O", 0.4352, 0.8486, 0.2141], ["O", 0.1585, 0.15, 0.1979], ["O", 0.8219, 0.7711, 0.3329], ["O", 0.7962, 0.5958, 0.4943], ["O", 0.1886, 0.1234, 0.9327], ["Y", 0.9474, 0.74, 0.1763], ["Y", 0.7758, 0.4323, 0.3651], ["Y", 0.2558, 0.2767, 0.0628], ["Y", 0.3786, 0.7649, 0.5738], ["O", 0.7071, 0.0824, 0.5987], ["Ti", 0.1011, 0.2227, 0.8326], ["Y", 0.8523, 0.1073, 0.7447], ["O", 0.4642, 0.6456, 0.7094], ["Ti", 0.7329, 0.0078, 0.1366], ["O", 0.4169, 0.232, 0.445], ["Ti", 0.2044, 0.5174, 0.6831], ["O", 0.5836, 0.9653, 0.0575], ["Ti", 0.2939, 0.162, 0.3419], ["O", 0.9511, 0.1538, 0.9208], ["O", 0.053, 0.5764, 0.0511], ["Ti", 0.0693, 0.8347, 0.6997], ["O", 0.5686, 0.3782, 0.7234], ["O", 0.3737, 0.2547, 0.2211], ["O", 0.8983, 0.0989, 0.1417], ["O", 0.7283, 0.7636, 0.679], ["O", 0.0856, 0.8869, 0.2462], ["O", 0.8688, 0.3181, 0.188], ["Y", 0.5706, 0.1047, 0.9085], ["O", 0.0566, 0.435, 0.692], ["O", 0.1051, 0.3914, 0.1837], ["O", 0.9251, 0.0603, 0.4163], ["Y", 0.8388, 0.8101, 0.8862], ["Y", 0.9969, 0.2112, 0.2952], ["Ti", 0.7602, 0.0604, 0.4311], ["O", 0.7231, 0.2159, 0.406], ["O", 0.9881, 0.8085, 0.5343], ["O", 0.8155, 0.6422, 0.9871], ["O", 0.4851, 0.916, 0.6501], ["Y", 0.0977, 0.9514, 0.4343]]}, "run_times": ["r²SCAN and HSE06 on the channel's crystal in our DFT code (8 atoms): 26 s on 16 vCPUs (Intel Xeon).", "melt, quench and vibrations of the glass with PET-MAD, 6 runs (99 atoms): 2,020 to 2,360 s each on 4 vCPUs (AMD EPYC).", "r²SCAN relaxation of the glass in our DFT code, 6 runs (99 atoms): 101 to 805 s each on 16 vCPUs (AMD EPYC, Intel Xeon).", "levels of the glass in our DFT code, once with HSE06 and twice with dielectric-dependent PBE0, 6 runs (99 atoms): 215 to 1,195 s each on 16 vCPUs (AMD EPYC, Intel Xeon).", "melt and quench of the insulator on the channel with PET-MAD, 10 runs (214 atoms): 1,303 to 2,255 s each on 16 vCPUs (AMD EPYC).", "r²SCAN relaxation of the stack in our DFT code, 10 runs (214 atoms): 120 to 254 s each on 16 vCPUs (AMD EPYC, Intel Xeon)."]}